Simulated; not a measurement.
{"fragment": "NH2", "formula": "H2N", "face": "HfN(100)", "about": "Part of a network of reactions for the thermal atomic layer deposition of HfN on itself. The slab was cut from the crystal at rev-vdW-DF2's lattice (a = 4.529 Å), and is 6.9 Å thick, with its lowest 50% of atoms held and Hf and N outermost. In rev-vdW-DF2 it had the lowest surface energy of 6 endings with the film's own formula, of 6 low-index faces that aren't polar, each in its smallest cell. In rev-vdW-DF2's tests of this slab with Cl, CO and an adatom, a finer k-mesh than the energies' moved an energy of adsorption by up to 0.02 eV (1.1%), a wider cell (where the site was the same) by 0.01 eV (0.6%), and more held layers by 0.07 eV (3.0%), where the percentages are of those energies' mean size. Its low work function can bring the program's warning of density in the vacuum, but 7.5 Å more vacuum moved the energies of NH₃, NH₂ and Br by at most 0.001 eV (0.1% of their binding). Vibrations are taken on a rigid slab, so by the reduced mass the stretch of a bond to one of its N, other than H's, can be a quarter or more too low.", "method": "Plane-wave PAW DFT. rev-vdW-DF2 made the structures and vibrations, from starts that learned potentials proposed, and r²SCAN+rVV10, optB88-vdW and RPBE are single points on those structures. optB88-vdW is close kin to rev-vdW-DF2, so their agreement shows little, and RPBE has no dispersion, so it binds large fragments too weakly. A star marks what is adsorbed. Each fragment is alone in its cell on a clean face, where a film that grows is crowded and rough. Energies are electronic, with no zero-point energy unless they say so. The slab is Hf40N40, with its lowest 40 atoms held, in a cell of 1.03 nm² by 22.5 Å, with a dipole correction. Its k-mesh is 2×2 shifted for structures and 3×3 for energies, which are extrapolated from a Gaussian smearing of 0.2 eV. Each energy had a search for lower electronic states. rev-vdW-DF2's also tested for a magnet, and the other methods have spin only where it found one. Free molecules and solids were relaxed in rev-vdW-DF2 too, in cells and meshes of their own, and each method has one cutoff for them and the slab. Atoms count as bonded within 1.22 times the sum of their covalent radii plus 0.1 Å, and hollows of different stacking aren't told apart. Wavenumbers are with the slab held still, so by the reduced mass the stretch of a bond to one of its atoms is too low, by up to about half where that atom is much the lighter.", "search": "The learned potential PET-MAD relaxed 32 starts, which were made by docking it at random sites. It then tried 16 changes to the lowest. Another learned potential relaxed 96 more starts. DFT relaxed 2 of the proposed structures.", "known_errors": ["Against 9 binding energies of H, O and small molecules on Ru, Rh and Ir, derived from measurements, the mean absolute error was 0.33 eV (29% of the mean size) in rev-vdW-DF2, 0.49 (43%) in r²SCAN+rVV10, 0.33 (29%) in optB88-vdW and 0.29 (25%) in RPBE. In rev-vdW-DF2, all of them were too strong. RPBE's error is mostly that of NH₃ and two alkanes, which it binds too weakly or not at all. In rev-vdW-DF2, 7 differences between them of over 0.2 eV (0.61 on average) were 25% off, and 100% had the right sign. So rev-vdW-DF2 missed our pass mark (0.2 eV and 25%, with differences under 50% off and 85% right in sign). Trends between faces are barely tested. No measured case had a halogen, a precursor or a large ligand, or was on Mo or a compound.", "A random 75 early fragments were searched again, about three times as hard and from another seed. In rev-vdW-DF2 that found a state over 0.1 eV lower (3% of a mean formation energy) in 6 of them, by at most 0.8 eV. The larger ones among them had had about 50 to 65 starts on PET-MAD, where later ones have 112."], "formation_energy_eV": {"reaction": "NH3(g) → NH2* + 0.5 H2(g)", "rev-vdW-DF2": -1.13, "r²SCAN+rVV10": -1.34, "optB88-vdW": -1.25, "RPBE": -0.69, "range": "0.65 eV, 59% of their mean size (0.21 eV without RPBE)", "signs": "agree"}, "in_rev-vdW-DF2": {"bonded": "N to 2 Hf", "bonds_to_the_slab_Å": {"N1–Hf(s)": [2.35, 2.35]}, "own_bonds_Å": {"N1–H2": 1.03, "N1–H3": 1.03}, "bader_charge_e": -0.66, "bader_charges_e": {"N1": -1.27, "H2": 0.3, "H3": 0.3}, "work_function_eV": {"clean": 2.87, "with_it": 2.83}, "d_band_centre_of_the_bonded_atoms_when_clean_eV": 1.44, "largest_move_of_a_slab_atom_Å": 0.18, "wavenumbers_cm-1": "210 226 387 571 689 748 1486 3319 3413", "poses_and_their_eV_above_it_on_the_structures_mesh": [["N to 2 Hf", 0.0], ["N to 1 Hf", 0.08]], "structure_Å": "N1 0.00 0.00 1.80; H2 -0.26 0.78 2.41; H3 0.26 -0.78 2.41; Hf(s) 1.46 0.48 0.02; Hf(s) -1.46 -0.48 0.02"}, "run_times": ["a search for a fragment's poses with the learned potential PET-MAD (83 atoms): 262 s on 16 vCPUs (Intel Xeon).", "relaxations with a learned potential, and not DFT (83 atoms): 11 s on one shared H100.", "rev-vdW-DF2 relaxation of a slab, 3 runs (80 to 83 atoms): 41 to 131 s each on 16 vCPUs (AMD EPYC, Intel Xeon).", "rev-vdW-DF2 single point on a slab, with a search for lower electronic states, 4 runs (80 to 83 atoms): 29 to 494 s each on 16 vCPUs (AMD EPYC).", "r²SCAN+rVV10 single point on a slab, with a search for lower electronic states, 2 runs (80 to 83 atoms): 278 to 399 s each on 16 vCPUs (AMD EPYC, Intel Xeon).", "optB88-vdW single point on a slab, with a search for lower electronic states, 2 runs (80 to 83 atoms): 124 to 164 s each on 16 vCPUs (Intel Xeon).", "RPBE single point on a slab, with a search for lower electronic states, 2 runs (80 to 83 atoms): 51 to 125 s each on 16 vCPUs (AMD EPYC, Intel Xeon).", "rev-vdW-DF2 force constants of an adsorbate by finite differences in the DFT code (83 atoms): 373 s on 16 vCPUs (AMD EPYC)."]}